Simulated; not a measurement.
{"formula": "GaAl3N4", "space_group": "Pm", "property": "a calculation that gave no result", "of": {"calculation": "band gap's change with temperature"}, "method": {"name": "the non-adiabatic theory of Allen, Heine and Cardona, with r²SCAN's electrons and harmonic phonons from displaced atoms in a supercell", "program": "VASP 6.6.1, and our DFT code for the ground state and the response to a field"}, "notes": ["The remaining notes are on the crystal's structure and ground state.", "The gap in r²SCAN is typically 20 to 30% too narrow, by our tests."], "structure": {"cell": {"a": 5.038, "b": 3.125, "c": 5.411, "beta": 90.04}, "sites": [["Ga", "1a", 0, 0, 0], ["Al", "1a", 0.4985, 0, 0.3346], ["Al", "1b", 0.4988, 0.5, 0.8313], ["Al", "1b", 0.9992, 0.5, 0.4989], ["N", "1a", 0.3888, 0, 0.9999], ["N", "1a", 0.8761, 0, 0.3403], ["N", "1b", 0.3768, 0.5, 0.4991], ["N", "1b", 0.8741, 0.5, 0.8255]], "relaxed_in": "r²SCAN", "starting_structure": "a calculated one from the Materials Project"}, "ground_state": {"method": "r²SCAN", "program": "our DFT code", "energy_above_hull_meV_per_atom": 4, "magnetic_order": "none"}, "notes_on_the_results": {"notes": ["In VASP's runs for the vibrations, its electrons didn't reach self-consistency within our tolerance and number of steps."]}, "run_times": {"this_calculation": ["Our DFT code, r²SCAN single point, 8 runs (8 atoms): from 5 s (108 k-points) to 14 s (450 k-points) on 4 vCPUs (AMD EPYC), summing to 95 s.", "Our DFT code, r²SCAN DFPT permittivity and Born charges with their ground state (8 atoms, 108 k-points, further k-points of its own for the field's response): 5 s on 16 vCPUs (AMD EPYC).", "The learned potential PET-OMAD, relaxation, and quasi-harmonic phonons in supercells (8-atom unit cell): 2.0 min on 4 vCPUs (AMD EPYC).", "Our DFT code, r²SCAN single point with band energies, 7 runs (8 atoms, 108 k-points, bands at 94 k-points): 10 to 13 s each on 4 vCPUs (AMD EPYC), summing to 81 s.", "The learned potential PET-MAD, relaxation, and quasi-harmonic phonons in supercells (8-atom unit cell): 2.8 min on 4 vCPUs (AMD EPYC)."]}}